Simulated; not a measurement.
{"formula": "VPd6In", "space_group": "P4/mmm", "property": "magnetic moments under pressure", "method": {"name": "r²SCAN, from cells of slightly less and more volume with the shape and atoms relaxed, at 0 K", "program": "dft", "known_error": "In our tests of r²SCAN on three strongly magnetic metals, the net moment's fall with pressure was within 12% of the measured one in two of them, but three times too small in YFe₂, and in 29 crystals whose d ln m/d ln V was 1 or more, another meta-GGA found no magnetic order in half, and typically differed by a factor of two in the rest."}, "notes": ["The remaining notes are on the crystal's structure and ground state.", "r²SCAN can give a metal moments that are too large, or that the real one lacks, and can choose the wrong order."], "structure": {"cell": {"a": 3.926, "c": 7.909}, "sites": [["V", "1a", 0, 0, 0], ["Pd", "1c", 0.5, 0.5, 0], ["Pd", "1d", 0.5, 0.5, 0.5], ["Pd", "4i", 0, 0.5, 0.2381], ["In", "1b", 0, 0, 0.5]], "relaxed_in": "r²SCAN", "starting_structure": "a calculated one from the Alexandria database"}, "values": {"log_moment_slope_with_log_volume": 1.82, "hydrostatic_bulk_modulus_GPa": 171}, "ground_state": {"method": "r²SCAN", "program": "dft", "energy_above_hull_meV_per_atom": 0, "magnetic_order": "antiferromagnetic"}, "notes_on_the_results": {"notes": ["With 2% less and more volume (steps of 0.02 in ln V), and the shape and atoms relaxed, in the same magnetic order, the pressure changes by +3.60 and −3.22 GPa, which is a bulk modulus of 171 GPa. Each 1% of volume changes a by 0.32% and c by 0.37%.", "The integral of the spin density's size, which is 0.25 μB per atom, changes by −3.74% when squeezed and by +3.55% when stretched, so d ln m/d ln V is 1.82."]}, "run_times": {"this_property": ["r²SCAN relaxation in a fixed cell, 5 runs (16 atoms, 392 k-points, spin-polarised): from 27 s (1 step) to 2.1 min (3 steps) on 16 vCPUs, summing to 4.4 min."]}}